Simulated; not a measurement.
{"formula": "LuCmN2", "space_group": "R-3m", "property": "relaxed structure and formation energy", "method": {"name": "r²SCAN", "program": "dft", "known_error": "On compounds of Pa to Cm in our tests, with or without rVV10, it missed over 50 measured formation enthalpies by 0.07 to 0.08 eV per atom and 147 volumes by 2.2% on average."}, "notes": ["DFT took every step of the relaxation. No distortion of lower symmetry was looked for, except any that an order of spins or orbitals brings, so the crystal may be unstable against one.", "The values with spin–orbit coupling rest on a further run, with no atom moved and the spins started along c. All the others leave it out. With Pa to Cm we haven't tested the coupling's effect on the formation energy against measurement, and it can differ much between functionals and between programs.", "The hull is built from a list of measured and predicted phases of these elements, in the same method. Most of those were relaxed by a learned potential and then loosely by DFT, which in a few left the potential's cell as it was.", "In our tests the cohesive energies of Th to Cm missed by up to 1 eV per atom.", "The density takes Cm's mass number as 247.", "The states at the Fermi level are averaged over about 0.1 eV.", "Our list of phases has no other structure of this formula, so none was compared.", "Nearly all the compounds of Cm from which the hull is built are copies of like elements' compounds, so a missing competing phase is likelier than usual.", "Curium has no stable isotope, so this crystal is radioactive.", "r²SCAN can choose the wrong magnetic order in a metal."], "structure": {"cell": {"a": 3.45, "c": 17.003}, "sites": [["Lu", "3a", 0, 0, 0], ["Cm", "3b", 0, 0, 0.5], ["N", "6c", 0, 0, 0.2544]], "relaxed_in": "r²SCAN", "before_relaxation": {"source": "a guess, made by putting other elements into another crystal's structure, with its cell estimated from like compounds, by learned potentials and a fit to DFT's volumes", "space_group": "R-3m", "cell": {"a": 3.441, "c": 16.915}, "sites": [["Lu", "3a", 0, 0, 0], ["Cm", "3b", 0, 0, 0.5], ["N", "6c", 0, 0, 0.2559]]}}, "values": {"formation_energy_eV_per_atom": -1.783, "energy_above_hull_meV_per_atom": 37, "cohesive_energy_eV_per_atom": 6.21, "band_gap_eV": 0.0, "states_at_fermi_level_per_eV_per_atom": 0.06, "unenhanced_sommerfeld_coefficient_mJ_per_K2_per_mol_of_atoms": 0.13, "density_g_per_cm3": 12.79, "volume_Å3_per_atom": 14.61, "magnetic_order": "ferromagnetic", "kind_of_order_is_decided_in_this_method": true, "net_moment_μB_per_formula_unit": 7.0, "formation_energy_with_spin_orbit_eV_per_atom": -1.787, "band_gap_with_spin_orbit_eV": 0.0, "states_at_fermi_level_with_spin_orbit_per_eV_per_atom": 0.07, "dimensions_of_bonding": 3, "is_polar": false, "nearest_neighbours_Å": {"Lu–N": 2.4, "Cm–N": 2.49}, "neighbours": {"Lu": "6 N at 2.40 Å, 6 Lu at 3.45 Å and 6 Cm at 3.46 Å [LuN₆ octahedron]", "Cm": "6 N at 2.49 Å [CmN₆ octahedron]", "N": "3 Lu at 2.40 Å and 3 Cm at 2.49 Å"}, "shortest_distances_of_other_pairs_Å": {"Cm–Cm": 3.45}, "lowest_mixture_of_other_formulas": [{"formula": "CmN", "space_group": "Fm-3m", "share_of_atoms": 0.5, "formation_energy_eV_per_atom": -1.573, "structure_is_by_analogy": true}, {"formula": "LuN", "space_group": "Fm-3m", "share_of_atoms": 0.5, "formation_energy_eV_per_atom": -2.068, "structure_is_from": "the Materials Project"}], "energy_above_that_mixture_meV_per_atom": 37}, "notes_on_the_results": {"notes": ["Through its 6 N, Lu shares edges with 6 Lu and 6 Cm, and corners with 6 Cm. Through its 6 N, Cm shares edges with 6 Lu and 6 Cm, and corners with 6 Lu.", "The formation energy is relative to hcp Lu (ferromagnetic in r²SCAN, unlike the real metal; the moments lower that metal by about 25 meV per Lu atom), antiferromagnetic distorted double hcp Cm and N₂ molecules.", "The relaxed crystal is itself among the listed phases, one built by analogy with a form of CeNdN₂.", "It has no gap, as the valence and conduction bands overlap, by at least 0.66 eV.", "With spin–orbit coupling it has no gap, as the valence and conduction bands, of both spins together, overlap by at least 0.60 eV. Without it there is none, as they overlap by at least 0.66 eV. The two overlaps come from different k-points, so a change in them needn't all be the coupling's."]}, "run_times": {"relaxation_and_ground_state": ["r²SCAN single point, 4 runs (spin-polarised): from 15 s (4 atoms, 196 k-points) to 42 s (4 atoms, 1,600 k-points, light settings) on 4 vCPUs (Intel Xeon), summing to 1.9 min.", "r²SCAN single point, 8 runs (spin-polarised): from 9 s (8 atoms, 432 k-points, light settings) to 7.1 min (16 atoms, 1,200 k-points) on 16 vCPUs, summing to 12 min.", "r²SCAN relaxation, 4 runs (spin-polarised): from 23 s (4 atoms, 864 k-points, 6 steps) to 14 min (16 atoms, 1,200 k-points, 5 steps) on 16 vCPUs, summing to 17 min.", "r²SCAN single point with band energies, 6 runs (4 atoms, 4,800 k-points, spin-polarised): from 42 s (bands at 629 k-points) to 75 s (bands at 5 k-points) on 16 vCPUs (Intel Xeon), summing to 6.0 min.", "r²SCAN single point with density of states (4 atoms, 2,916 k-points, spin-polarised): 34 s on 16 vCPUs (Intel Xeon).", "r²SCAN+SOC single point with density of states (4 atoms, 2,916 k-points): 2.9 min on 16 vCPUs (Intel Xeon).", "r²SCAN+SOC single point with band energies (4 atoms, 2,916 k-points, bands at 16 k-points): 2.4 min on 16 vCPUs (Intel Xeon).", "Together these used 11 vCPU-hours."]}}